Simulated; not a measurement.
{"formula": "Y3Bi2Se", "space_group": "P-3m1", "property": "orbital make-up of the electronic states", "method": {"name": "r²SCAN+rVV10, with Löwdin's projections of the states", "program": "our DFT code", "known_error": "In our tests on 61 crystals, our DFT code and VASP agreed within 0.05 eV on a centre and 1 point on a share nine times in ten, but another choice of orbitals often changes a share by 10 to 60% of itself, and typically moves a centre by 0.1 eV, or by 0.3 for an early metal's d and 0.7 for a metal's p."}, "notes": ["Our DFT code projects the states on free atoms' orbitals, made orthogonal by Löwdin's method, and our own script averages over energy, so counts and shares are approximate.", "A shell's centre is the mean energy of the middle 80% of its filled states, over all its element's atoms, and its marks are the means around their 10% and 90% points. Its count includes its share of the bonds, so a formally empty shell has one too.", "Energies are from the Fermi level, and states are counted down to −17 eV. A shell may have gaps between its marks, so its centre is a mean and needn't be a level. Weight in a distant band can pull a mark far out, and the centre too.", "Densities of states are of both spins, and are converged to about 5%, except beside narrow peaks and in dips. Those at the Fermi level are averaged over about 0.1 eV, so beside a steep edge they take in its tail.", "The rest of the states lies in shells that aren't named, such as most elements' outer s, or in no orbital, as between the atoms. Most metals' empty p shells aren't projected on, so their neighbours' counts and shares take in part of that weight.", "The d shell of Y is wide enough to take in part of the neighbours' states, so its weight in the filled states and at the Fermi level can be too high.", "These states are calculated without spin–orbit coupling, which would split Bi 6p and Se 4p."], "structure": {"cell": {"a": 4.325, "c": 10.573}, "sites": [["Y", "1a", 0, 0, 0], ["Y", "2d", "1/3", "2/3", 0.3495], ["Bi", "2d", "1/3", "2/3", 0.8246], ["Se", "1b", 0, 0, 0.5]], "relaxed_in": "r²SCAN+rVV10", "starting_structure": "a calculated one from the Open Quantum Materials Database"}, "values": {"filled_shells": {"Y 4d": {"electrons_per_atom": 2.0, "centre_eV": null, "lower_mark_eV": null, "upper_mark_eV": -0.7}, "Bi 6s": {"electrons_per_atom": 1.6, "centre_eV": -11.27, "lower_mark_eV": -11.6, "upper_mark_eV": -10.8}, "Bi 6p": {"electrons_per_atom": 3.9, "centre_eV": -2.71, "lower_mark_eV": -4.1, "upper_mark_eV": -1.6}, "Se 4p": {"electrons_per_atom": 4.6, "centre_eV": -5.05, "lower_mark_eV": -5.8, "upper_mark_eV": -3.8}}, "states_at_the_fermi_level_per_eV_per_atom": 0.28, "mean_states_per_eV_per_atom_in_ranges_from_the_fermi_level": {"−1.5 to 0 eV": 0.19, "−0.3 to 0 eV": 0.26, "0 to 0.3 eV": 0.33, "0 to 1.5 eV": 0.56}, "shares_at_the_fermi_level_percent": {"Y 4d": 79, "Bi 6p": 11, "Se 4p": 3, "the rest": 7}, "states_at_the_fermi_level_per_eV_per_atom_of_its_element": {"Y 4d": 0.45, "Bi 6s": 0.004, "Bi 6p": 0.093, "Se 4p": 0.046}}, "ground_state": {"method": "r²SCAN+rVV10", "program": "our DFT code", "energy_above_hull_meV_per_atom": 18, "magnetic_order": "none"}, "notes_on_the_results": {"notes": ["Part of Y 4d lies far down, among the s bands, which pull its lower mark down to −8.9 eV, and can pull its centre too, which comes out at −3.10 eV, so neither is given as a value.", "Within 1.5 eV of the Fermi level the density of states, per eV and atom and averaged over about 0.1 eV, is highest (0.83) at +1.30 eV. Within 1.5 eV of the Fermi level it is lowest (0.14) at −0.80 eV."]}, "run_times": {"this_property": ["Our DFT code, r²SCAN+rVV10 single point with density of states (6 atoms, 400 k-points, 2,268-point k-mesh for the density of states): 15 s on 16 vCPUs (AMD EPYC)."]}}